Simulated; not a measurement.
{"formula": "La3YO", "space_group": "Pm-3m", "property": "electric field gradients and quadrupole couplings", "method": {"name": "r²SCAN+rVV10", "program": "dft", "known_error": "In our tests on 74 crystals, 83 quadrupole couplings of various elements lay typically 10% from the measured ones, and within 25% four times in five, though small ones can be far off."}, "notes": ["The gradients are for atoms at rest. Vzz is the tensor's principal value of largest size. A coupling is the size of eQVzz/h, for the isotope's tabulated quadrupole moment Q (Stone, IAEA, INDC(NDS)-0833, 2021)."], "values": {"sites": {"La": {"Vzz_1e21_V_per_m2": -19.2, "asymmetry": 0.0, "Vzz_axis": "along ⟨100⟩ (towards a neighbouring O)", "isotope": "139La", "quadrupole_coupling_size_MHz": 95.8, "highest_NQR_line_MHz": 20.5}, "Y": {"Vzz_1e21_V_per_m2": 0.0}, "O": {"Vzz_1e21_V_per_m2": 0.0}}}, "structure": {"cell": {"a": 5.165}, "sites": [["La", "3c", 0, 0.5, 0.5], ["Y", "1a", 0, 0, 0], ["O", "1b", 0.5, 0.5, 0.5]], "relaxed_in": "r²SCAN+rVV10", "starting_structure": "a calculated one from the Alexandria database"}, "ground_state": {"method": "r²SCAN+rVV10", "program": "dft", "energy_above_hull_meV_per_atom": 56, "magnetic_order": "none"}, "notes_on_the_results": {"notes": ["Among the atoms of La, Vzz lies along 3 different directions."]}, "run_times": {"this_property": ["r²SCAN+rVV10 single point with electric field gradients, 2 runs (5 atoms): 10 s (1,372 k-points) and 14 s (2,916 k-points) on 4 vCPUs (AMD EPYC)."]}}